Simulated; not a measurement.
{"material": "amorphous Zr₀.₈Sc₀.₂O₁.₁₆N₀.₅ on GaN", "family": "amorphous insulators on GaN and silicon carbide", "design": {"channel": "GaN", "host": "Zr", "guest": "Sc", "share": 0.2, "nitrogen": 0.3}, "what": "one periodic stack of amorphous Zr₀.₈Sc₀.₂O₁.₁₆N₀.₅ and GaN(0001), with two interfaces", "formula": "Ga120Sc8Zr32H18N142O52", "method": "Quenched from the melt with the learned potential PET-MAD, and partly relaxed in r²SCAN with the channel's inner planes held. The barriers use this stack's line-up, HSE06 edges for the channel, and dielectric-dependent PBE0 edges for the vibrating glass. The channel is two mirrored halves, whose backs are capped with hydrogen and face each other across a gap.", "check_against_measurements": {"summary": "Barriers for holes were compared with 18 photoemission values from three groups, mostly of simple oxides on GaN. A change of insulator within one group's values was 0.63 eV off, against 1.03 eV for predicting no change, but among the metal oxides alone it was hardly better than predicting no change. Barriers for electrons failed the same check (1.6 eV off, no better than no change), and oxynitrides, the interface's own dipole and the other properties are unchecked.", "properties": {"barrier for holes": {"bar": "missed, with an error in a change of 0.63 eV, where 0.5 was allowed and predicting no change gives 1.03", "least_change_taken_as_resolved": "0.65 eV"}}, "failed": {"barrier for electrons": "an error in a change of 1.63 eV, against a bar of 0.50 and 1.60 for predicting no change"}}, "known_limit": "Against 12 measured cases on GaN and SiC, ten of this method's conduction edges were within about 0.8 eV, as often high as low. MgO's was about 3 eV too low, and that of an oxide of Al and Ti 1.5 eV too high. So a change in the barrier for electrons between insulators was no better than predicting none.", "caveats": ["By our own rule, a cell is partly crystallised if its cations' strongest Bragg peak is over half a perfect crystal's. Glassy ones have 0.15 to 0.4 of it, and some lie between.", "The hybrid's gaps of these glasses can miss those of real films by about 2 eV either way. Silica's is 9.9 eV against a measured 8.9 (Afanas'ev and Stesmans, 2000), and MgO's barriers on GaN are 2.3 eV for holes and 0.1 for electrons, against a measured 1.2 and 2.8 (Supardan and colleagues, 2019)."], "against_photoemission": "This very pair wasn't compared. In the check's ZrO₂ on GaN, the insulator's conduction edge over the channel's valence edge is 0.32 eV below one group's measured value, and the barrier for holes is 0.75 eV above one group's measured value. Nitrogen moves the valence edge, and this design may miss by another amount.", "quench_ps": 13.8, "partly_crystallised": false, "strongest_bragg_peak_of_the_cations": 0.448, "barriers_ev": {"electrons": 0.445, "holes": 0.25}, "r2scan_gap_at_one_k_point_ev": 2.425, "largest_force_left_ev_angstrom": 0.118, "structure_from_learned_potential": {"lattice_angstrom": [[9.567, 5.524, 0.0], [-9.567, 5.524, 0.0], [0.0, 0.0, 44.518]], "sites_fractional": [["Ga", 0.9975, 0.5028, 0.6315], ["Ga", 0.1664, 0.8319, 0.6297], ["Ga", 0.9978, 0.9997, 0.6269], ["Ga", 0.1646, 0.3371, 0.6291], ["Ga", 0.331, 0.6674, 0.6289], ["Ga", 0.333, 0.1655, 0.6314], ["Ga", 0.4994, 0.503, 0.631], ["Ga", 0.6678, 0.8426, 0.6312], ["Ga", 0.5006, 0.0057, 0.6293], ["Ga", 0.6663, 0.3358, 0.6308], ["Ga", 0.8324, 0.6663, 0.6311], ["Ga", 0.8362, 0.1723, 0.6292], ["N", 0.1647, 0.6662, 0.6154], ["N", 0.3325, 0.0015, 0.6155], ["N", 0.1681, 0.1699, 0.6161], ["N", 0.3348, 0.5026, 0.6156], ["N", 0.4987, 0.8364, 0.6162], ["N", 0.4985, 0.3351, 0.617], ["N", 0.6662, 0.6714, 0.6174], ["N", 0.8324, 0.0032, 0.6146], ["N", 0.6678, 0.171, 0.6159], ["N", 0.8309, 0.5007, 0.616], ["N", 0.9977, 0.8306, 0.6155], ["N", 0.0008, 0.3392, 0.6152], ["Ga", 0.166, 0.6662, 0.5718], ["Ga", 0.3331, 0.0002, 0.5718], ["Ga", 0.1677, 0.1676, 0.5719], ["Ga", 0.334, 0.5004, 0.5717], ["Ga", 0.5001, 0.8338, 0.572], ["Ga", 0.4999, 0.3336, 0.5725], ["Ga", 0.6669, 0.6674, 0.5727], ["Ga", 0.8326, 0.0002, 0.5713], ["Ga", 0.6671, 0.1675, 0.5719], ["Ga", 0.8332, 0.5001, 0.5722], ["Ga", 0.9994, 0.832, 0.5717], ["Ga", 0.0001, 0.3345, 0.5717], ["N", 0.0, 0.5, 0.5575], ["N", 0.1667, 0.8333, 0.5575], ["N", 0.0, 0.0, 0.5575], ["N", 0.1667, 0.3333, 0.5575], ["N", 0.3333, 0.6667, 0.5575], ["N", 0.3333, 0.1667, 0.5575], ["N", 0.5, 0.5, 0.5575], ["N", 0.6667, 0.8333, 0.5575], ["N", 0.5, 0.0, 0.5575], ["N", 0.6667, 0.3333, 0.5575], ["N", 0.8333, 0.6667, 0.5575], ["N", 0.8333, 0.1667, 0.5575], ["Ga", 0.0, 0.5, 0.5136], ["Ga", 0.1667, 0.8333, 0.5136], ["Ga", 0.0, 0.0, 0.5136], ["Ga", 0.1667, 0.3333, 0.5136], ["Ga", 0.3333, 0.6667, 0.5136], ["Ga", 0.3333, 0.1667, 0.5136], ["Ga", 0.5, 0.5, 0.5136], ["Ga", 0.6667, 0.8333, 0.5136], ["Ga", 0.5, 0.0, 0.5136], ["Ga", 0.6667, 0.3333, 0.5136], ["Ga", 0.8333, 0.6667, 0.5136], ["Ga", 0.8333, 0.1667, 0.5136], ["N", 0.1667, 0.6667, 0.4992], ["N", 0.3333, 1.0, 0.4992], ["N", 0.1667, 0.1667, 0.4992], ["N", 0.3333, 0.5, 0.4992], ["N", 0.5, 0.8333, 0.4992], ["N", 0.5, 0.3333, 0.4992], ["N", 0.6667, 0.6667, 0.4992], ["N", 0.8333, 1.0, 0.4992], ["N", 0.6667, 0.1667, 0.4992], ["N", 0.8333, 0.5, 0.4992], ["N", 0.0, 0.8333, 0.4992], ["N", 1.0, 0.3333, 0.4992], ["Ga", 0.1667, 0.6667, 0.4552], ["Ga", 0.3333, 1.0, 0.4552], ["Ga", 0.1667, 0.1667, 0.4552], ["Ga", 0.3333, 0.5, 0.4552], ["Ga", 0.5, 0.8333, 0.4552], ["Ga", 0.5, 0.3333, 0.4552], ["Ga", 0.6667, 0.6667, 0.4552], ["Ga", 0.8333, 1.0, 0.4552], ["Ga", 0.6667, 0.1667, 0.4552], ["Ga", 0.8333, 0.5, 0.4552], ["Ga", 0.0, 0.8333, 0.4552], ["Ga", 1.0, 0.3333, 0.4552], ["N", 0.0, 0.5, 0.4409], ["N", 0.1667, 0.8333, 0.4409], ["N", 0.0, 0.0, 0.4409], ["N", 0.1667, 0.3333, 0.4409], ["N", 0.3333, 0.6667, 0.4409], ["N", 0.3333, 0.1667, 0.4409], ["N", 0.5, 0.5, 0.4409], ["N", 0.6667, 0.8333, 0.4409], ["N", 0.5, 0.0, 0.4409], ["N", 0.6667, 0.3333, 0.4409], ["N", 0.8333, 0.6667, 0.4409], ["N", 0.8333, 0.1667, 0.4409], ["Ga", 0.0, 0.5, 0.3969], ["Ga", 0.1667, 0.8333, 0.3969], ["Ga", 0.0, 0.0, 0.3969], ["Ga", 0.1667, 0.3333, 0.3969], ["Ga", 0.3333, 0.6667, 0.3969], ["Ga", 0.3333, 0.1667, 0.3969], ["Ga", 0.5, 0.5, 0.3969], ["Ga", 0.6667, 0.8333, 0.3969], ["Ga", 0.5, 0.0, 0.3969], ["Ga", 0.6667, 0.3333, 0.3969], ["Ga", 0.8333, 0.6667, 0.3969], ["Ga", 0.8333, 0.1667, 0.3969], ["N", 0.1667, 0.6667, 0.3825], ["N", 0.3333, 1.0, 0.3825], ["N", 0.1667, 0.1667, 0.3825], ["N", 0.3333, 0.5, 0.3825], ["N", 0.5, 0.8333, 0.3825], ["N", 0.5, 0.3333, 0.3825], ["N", 0.6667, 0.6667, 0.3825], ["N", 0.8333, 1.0, 0.3825], ["N", 0.6667, 0.1667, 0.3825], ["N", 0.8333, 0.5, 0.3825], ["N", 0.0, 0.8333, 0.3825], ["N", 1.0, 0.3333, 0.3825], ["H", 0.3333, 1.0, 0.3596], ["H", 0.1667, 0.1667, 0.3596], ["H", 0.3333, 0.5, 0.3596], ["H", 0.5, 0.8333, 0.3596], ["H", 0.6667, 0.6667, 0.3596], ["H", 0.6667, 0.1667, 0.3596], ["H", 0.8333, 0.5, 0.3596], ["H", 0.0, 0.8333, 0.3596], ["H", 1.0, 0.3333, 0.3596], ["Ga", 0.9995, 0.4984, 0.9986], ["Ga", 0.1702, 0.8342, 0.001], ["Ga", 0.9998, 0.9996, 0.0002], ["Ga", 0.1667, 0.3317, 0.9994], ["Ga", 0.3346, 0.667, 0.0017], ["Ga", 0.3305, 0.1643, 0.0015], ["Ga", 0.501, 0.5001, 0.0016], ["Ga", 0.6657, 0.8334, 0.9993], ["Ga", 0.4995, 0.0004, 0.0008], ["Ga", 0.6666, 0.3345, 0.9995], ["Ga", 0.8353, 0.6671, 0.9991], ["Ga", 0.835, 0.1683, 0.0009], ["N", 0.1656, 0.664, 0.0139], ["N", 0.3345, 0.0004, 0.0154], ["N", 0.1638, 0.1651, 0.0148], ["N", 0.3344, 0.4994, 0.0148], ["N", 0.5018, 0.8338, 0.015], ["N", 0.5001, 0.3338, 0.0148], ["N", 0.6688, 0.6681, 0.0135], ["N", 0.8317, 0.9992, 0.0139], ["N", 0.6683, 0.1689, 0.0145], ["N", 0.8343, 0.5013, 0.0137], ["N", 0.9999, 0.8325, 0.0143], ["N", 0.0004, 0.3341, 0.0145], ["Ga", 0.166, 0.6658, 0.0582], ["Ga", 0.3337, 0.0001, 0.0588], ["Ga", 0.1661, 0.1667, 0.0584], ["Ga", 0.3333, 0.4995, 0.0586], ["Ga", 0.5007, 0.8336, 0.0586], ["Ga", 0.5005, 0.3333, 0.0585], ["Ga", 0.6675, 0.6672, 0.0581], ["Ga", 0.8331, 0.9999, 0.0582], ["Ga", 0.6671, 0.1673, 0.0583], ["Ga", 0.8337, 0.5002, 0.0578], ["Ga", 0.9998, 0.8331, 0.0582], ["Ga", 0.0002, 0.3338, 0.0582], ["N", 0.0, 0.5, 0.0727], ["N", 0.1667, 0.8333, 0.0727], ["N", 0.0, 0.0, 0.0727], ["N", 0.1667, 0.3333, 0.0727], ["N", 0.3333, 0.6667, 0.0727], ["N", 0.3333, 0.1667, 0.0727], ["N", 0.5, 0.5, 0.0727], ["N", 0.6667, 0.8333, 0.0727], ["N", 0.5, 0.0, 0.0727], ["N", 0.6667, 0.3333, 0.0727], ["N", 0.8333, 0.6667, 0.0727], ["N", 0.8333, 0.1667, 0.0727], ["Ga", 0.0, 0.5, 0.1167], ["Ga", 0.1667, 0.8333, 0.1167], ["Ga", 0.0, 0.0, 0.1167], ["Ga", 0.1667, 0.3333, 0.1167], ["Ga", 0.3333, 0.6667, 0.1167], ["Ga", 0.3333, 0.1667, 0.1167], ["Ga", 0.5, 0.5, 0.1167], ["Ga", 0.6667, 0.8333, 0.1167], ["Ga", 0.5, 0.0, 0.1167], ["Ga", 0.6667, 0.3333, 0.1167], ["Ga", 0.8333, 0.6667, 0.1167], ["Ga", 0.8333, 0.1667, 0.1167], ["N", 0.1667, 0.6667, 0.1311], ["N", 0.3333, 1.0, 0.1311], ["N", 0.1667, 0.1667, 0.1311], ["N", 0.3333, 0.5, 0.1311], ["N", 0.5, 0.8333, 0.1311], ["N", 0.5, 0.3333, 0.1311], ["N", 0.6667, 0.6667, 0.1311], ["N", 0.8333, 1.0, 0.1311], ["N", 0.6667, 0.1667, 0.1311], ["N", 0.8333, 0.5, 0.1311], ["N", 0.0, 0.8333, 0.1311], ["N", 1.0, 0.3333, 0.1311], ["Ga", 0.1667, 0.6667, 0.175], ["Ga", 0.3333, 1.0, 0.175], ["Ga", 0.1667, 0.1667, 0.175], ["Ga", 0.3333, 0.5, 0.175], ["Ga", 0.5, 0.8333, 0.175], ["Ga", 0.5, 0.3333, 0.175], ["Ga", 0.6667, 0.6667, 0.175], ["Ga", 0.8333, 1.0, 0.175], ["Ga", 0.6667, 0.1667, 0.175], ["Ga", 0.8333, 0.5, 0.175], ["Ga", 0.0, 0.8333, 0.175], ["Ga", 1.0, 0.3333, 0.175], ["N", 0.0, 0.5, 0.1894], ["N", 0.1667, 0.8333, 0.1894], ["N", 0.0, 0.0, 0.1894], ["N", 0.1667, 0.3333, 0.1894], ["N", 0.3333, 0.6667, 0.1894], ["N", 0.3333, 0.1667, 0.1894], ["N", 0.5, 0.5, 0.1894], ["N", 0.6667, 0.8333, 0.1894], ["N", 0.5, 0.0, 0.1894], ["N", 0.6667, 0.3333, 0.1894], ["N", 0.8333, 0.6667, 0.1894], ["N", 0.8333, 0.1667, 0.1894], ["Ga", 0.0, 0.5, 0.2334], ["Ga", 0.1667, 0.8333, 0.2334], ["Ga", 0.0, 0.0, 0.2334], ["Ga", 0.1667, 0.3333, 0.2334], ["Ga", 0.3333, 0.6667, 0.2334], ["Ga", 0.3333, 0.1667, 0.2334], ["Ga", 0.5, 0.5, 0.2334], ["Ga", 0.6667, 0.8333, 0.2334], ["Ga", 0.5, 0.0, 0.2334], ["Ga", 0.6667, 0.3333, 0.2334], ["Ga", 0.8333, 0.6667, 0.2334], ["Ga", 0.8333, 0.1667, 0.2334], ["N", 0.1667, 0.6667, 0.2477], ["N", 0.3333, 1.0, 0.2477], ["N", 0.1667, 0.1667, 0.2477], ["N", 0.3333, 0.5, 0.2477], ["N", 0.5, 0.8333, 0.2477], ["N", 0.5, 0.3333, 0.2477], ["N", 0.6667, 0.6667, 0.2477], ["N", 0.8333, 1.0, 0.2477], ["N", 0.6667, 0.1667, 0.2477], ["N", 0.8333, 0.5, 0.2477], ["N", 0.0, 0.8333, 0.2477], ["N", 1.0, 0.3333, 0.2477], ["H", 0.3333, 1.0, 0.2707], ["H", 0.1667, 0.1667, 0.2707], ["H", 0.3333, 0.5, 0.2707], ["H", 0.5, 0.8333, 0.2707], ["H", 0.6667, 0.6667, 0.2707], ["H", 0.6667, 0.1667, 0.2707], ["H", 0.8333, 0.5, 0.2707], ["H", 0.0, 0.8333, 0.2707], ["H", 1.0, 0.3333, 0.2707], ["N", 0.1657, 0.3505, 0.9579], ["Zr", 0.0744, 0.3591, 0.8157], ["Zr", 0.1119, 0.1582, 0.8716], ["O", 0.5079, 0.5062, 0.9575], ["Zr", 0.3776, 0.5988, 0.7541], ["O", 0.846, 0.8487, 0.7198], ["Zr", 0.4786, 0.3159, 0.9363], ["N", 0.7142, 0.0859, 0.7898], ["O", 0.9928, 0.9888, 0.6686], ["O", 0.7665, 0.8241, 0.8445], ["N", 0.0496, 0.9944, 0.8406], ["O", 0.7904, 0.0845, 0.7331], ["O", 0.3354, 0.8282, 0.9018], ["Sc", 0.3093, 0.8824, 0.7545], ["Zr", 0.3053, 0.742, 0.8161], ["O", 0.219, 0.5371, 0.7885], ["N", 0.3333, 0.1576, 0.6754], ["N", 0.1418, 0.9956, 0.8972], ["Sc", 0.8414, 0.5081, 0.9292], ["N", 0.7478, 0.8357, 0.7835], ["O", 0.6459, 0.2948, 0.7881], ["Zr", 0.8013, 0.2576, 0.7613], ["N", 0.9368, 0.1779, 0.8436], ["Sc", 0.5361, 0.3333, 0.8687], ["N", 0.6154, 0.4944, 0.84], ["N", 0.2448, 0.6746, 0.732], ["O", 0.1833, 0.3668, 0.6707], ["O", 0.8058, 0.6379, 0.6733], ["O", 0.223, 0.3377, 0.8458], ["Zr", 0.4817, 0.8378, 0.9319], ["O", 0.119, 0.1496, 0.7154], ["O", 0.1556, 0.7479, 0.7882], ["Zr", 0.3248, 0.0029, 0.886], ["O", 0.4826, 0.5169, 0.7782], ["O", 0.8379, 0.1668, 0.9574], ["O", 0.9544, 0.6436, 0.737], ["O", 0.4515, 0.78, 0.7819], ["Zr", 0.5754, 0.1163, 0.8156], ["O", 0.2696, 0.4325, 0.7267], ["Sc", 0.8403, 0.0032, 0.9324], ["O", 0.23, 0.8406, 0.8508], ["N", 0.9907, 0.51, 0.674], ["Sc", 0.6165, 0.8374, 0.8687], ["O", 0.5027, 0.1795, 0.9063], ["O", 0.8308, 0.321, 0.9062], ["O", 0.0204, 0.9408, 0.7801], ["O", 0.183, 0.5666, 0.8454], ["O", 0.4927, 0.5042, 0.6745], ["O", 0.1669, 0.8417, 0.6708], ["Zr", 0.1483, 0.5088, 0.6975], ["O", 0.8609, 0.174, 0.6698], ["Zr", 0.4709, 0.8362, 0.6953], ["Zr", 0.6219, 0.6408, 0.8111], ["Zr", 0.1506, 0.984, 0.6925], ["N", 0.3846, 0.1362, 0.8489], ["Zr", 0.7846, 0.1703, 0.8723], ["O", 0.6673, 0.8263, 0.9559], ["O", 0.6984, 0.2844, 0.8499], ["N", 0.5133, 0.9964, 0.9589], ["O", 0.4378, 0.2856, 0.7273], ["O", 0.9787, 0.481, 0.9565], ["O", 0.9765, 0.1655, 0.9034], ["O", 0.1708, 0.842, 0.9601], ["Zr", 0.8368, 0.4979, 0.7007], ["O", 0.3005, 0.169, 0.7875], ["O", 0.4845, 0.9877, 0.7284], ["N", 0.1925, 0.5003, 0.9031], ["Zr", 0.6642, 0.6864, 0.6969], ["Zr", 0.5202, 0.1774, 0.7009], ["O", 0.2041, 0.9725, 0.7361], ["Zr", 0.7845, 0.477, 0.8209], ["Sc", 0.3327, 0.5062, 0.9376], ["Zr", 0.1514, 0.1225, 0.7594], ["O", 0.9304, 0.65, 0.842], ["O", 0.462, 0.689, 0.8401], ["Zr", 0.2425, 0.0108, 0.8179], ["O", 0.5058, 0.0187, 0.6715], ["N", 0.9924, 0.6894, 0.9027], ["Zr", 0.3228, 0.3311, 0.6957], ["O", 0.3594, 0.675, 0.9601], ["N", 0.5416, 0.7423, 0.7267], ["Zr", 0.661, 0.1643, 0.9369], ["N", 0.668, 0.8629, 0.6744], ["O", 0.9791, 0.4082, 0.731], ["N", 0.3889, 0.9649, 0.7992], ["N", 0.6736, 0.0048, 0.9057], ["Zr", 0.6643, 0.6641, 0.9267], ["O", 0.6618, 0.4932, 0.9078], ["O", 0.6624, 0.3313, 0.6735], ["Zr", 0.8613, 0.034, 0.6949], ["Zr", 0.0649, 0.571, 0.7623], ["Zr", 0.0258, 0.3511, 0.9307], ["Zr", 0.8635, 0.7525, 0.7579], ["Zr", 0.9461, 0.8043, 0.8674], ["O", 0.6959, 0.3145, 0.73], ["Zr", 0.8982, 0.0042, 0.8125], ["O", 0.9785, 0.9786, 0.9586], ["O", 0.3738, 0.3645, 0.8975], ["O", 0.6138, 0.0052, 0.8487], ["Zr", 0.3375, 0.519, 0.8708], ["O", 0.333, 0.1794, 0.9606], ["O", 0.0443, 0.1981, 0.7864], ["Sc", 0.5873, 0.4127, 0.7597], ["O", 0.8386, 0.6698, 0.9558], ["O", 0.3239, 0.6703, 0.6715], ["N", 0.7573, 0.5877, 0.7872], ["N", 0.9325, 0.4085, 0.795], ["Sc", 0.1496, 0.6632, 0.8833], ["N", 0.5077, 0.6728, 0.9026], ["O", 0.6903, 0.5674, 0.7287], ["Zr", 0.647, 0.9165, 0.7608], ["N", 0.6597, 0.3358, 0.9566], ["O", 0.831, 0.8323, 0.9052], ["Zr", 0.0381, 0.8526, 0.9347]]}, "structure_after_r2scan": {"lattice_angstrom": [[9.567, 5.524, 0.0], [-9.567, 5.524, 0.0], [0.0, 0.0, 44.518]], "sites_fractional": [["Ga", 0.9986, 0.5016, 0.6318], ["Ga", 0.1668, 0.8309, 0.6296], ["Ga", 0.9987, 0.9986, 0.6272], ["Ga", 0.1656, 0.3354, 0.6292], ["Ga", 0.3314, 0.6659, 0.6288], ["Ga", 0.3337, 0.1634, 0.6317], ["Ga", 0.4996, 0.5011, 0.6311], ["Ga", 0.6673, 0.84, 0.6314], ["Ga", 0.5004, 0.003, 0.6295], ["Ga", 0.6668, 0.3338, 0.6308], ["Ga", 0.8327, 0.6641, 0.6312], ["Ga", 0.8366, 0.1706, 0.6293], ["N", 0.1653, 0.6652, 0.6153], ["N", 0.3331, 0.9999, 0.6153], ["N", 0.1688, 0.1684, 0.6161], ["N", 0.3354, 0.5012, 0.6155], ["N", 0.4989, 0.8348, 0.616], ["N", 0.4992, 0.3337, 0.6169], ["N", 0.6666, 0.6693, 0.6173], ["N", 0.833, 0.0013, 0.6148], ["N", 0.6679, 0.1688, 0.6159], ["N", 0.8315, 0.499, 0.616], ["N", 0.9979, 0.8294, 0.6155], ["N", 0.0017, 0.3376, 0.6154], ["Ga", 0.166, 0.6661, 0.5719], ["Ga", 0.3333, 0.0002, 0.5719], ["Ga", 0.1678, 0.1675, 0.572], ["Ga", 0.334, 0.5003, 0.5718], ["Ga", 0.5001, 0.8337, 0.5721], ["Ga", 0.4999, 0.3333, 0.5726], ["Ga", 0.6669, 0.6673, 0.5728], ["Ga", 0.8327, 1.0, 0.5715], ["Ga", 0.6669, 0.1673, 0.572], ["Ga", 0.8333, 0.4999, 0.5723], ["Ga", 0.9993, 0.8319, 0.5718], ["Ga", 0.0003, 0.3344, 0.5719], ["N", 0.0, 0.5, 0.5575], ["N", 0.1667, 0.8333, 0.5575], ["N", 0.0, 0.0, 0.5575], ["N", 0.1667, 0.3333, 0.5575], ["N", 0.3333, 0.6667, 0.5575], ["N", 0.3333, 0.1667, 0.5575], ["N", 0.5, 0.5, 0.5575], ["N", 0.6667, 0.8333, 0.5575], ["N", 0.5, 0.0, 0.5575], ["N", 0.6667, 0.3333, 0.5575], ["N", 0.8333, 0.6667, 0.5575], ["N", 0.8333, 0.1667, 0.5575], ["Ga", 0.0, 0.5, 0.5136], ["Ga", 0.1667, 0.8333, 0.5136], ["Ga", 0.0, 0.0, 0.5136], ["Ga", 0.1667, 0.3333, 0.5136], ["Ga", 0.3333, 0.6667, 0.5136], ["Ga", 0.3333, 0.1667, 0.5136], ["Ga", 0.5, 0.5, 0.5136], ["Ga", 0.6667, 0.8333, 0.5136], ["Ga", 0.5, 0.0, 0.5136], ["Ga", 0.6667, 0.3333, 0.5136], ["Ga", 0.8333, 0.6667, 0.5136], ["Ga", 0.8333, 0.1667, 0.5136], ["N", 0.1667, 0.6667, 0.4992], ["N", 0.3333, 1.0, 0.4992], ["N", 0.1667, 0.1667, 0.4992], ["N", 0.3333, 0.5, 0.4992], ["N", 0.5, 0.8333, 0.4992], ["N", 0.5, 0.3333, 0.4992], ["N", 0.6667, 0.6667, 0.4992], ["N", 0.8333, 1.0, 0.4992], ["N", 0.6667, 0.1667, 0.4992], ["N", 0.8333, 0.5, 0.4992], ["N", 0.0, 0.8333, 0.4992], ["N", 1.0, 0.3333, 0.4992], ["Ga", 0.1667, 0.6667, 0.4552], ["Ga", 0.3333, 1.0, 0.4552], ["Ga", 0.1667, 0.1667, 0.4552], ["Ga", 0.3333, 0.5, 0.4552], ["Ga", 0.5, 0.8333, 0.4552], ["Ga", 0.5, 0.3333, 0.4552], ["Ga", 0.6667, 0.6667, 0.4552], ["Ga", 0.8333, 1.0, 0.4552], ["Ga", 0.6667, 0.1667, 0.4552], ["Ga", 0.8333, 0.5, 0.4552], ["Ga", 0.0, 0.8333, 0.4552], ["Ga", 1.0, 0.3333, 0.4552], ["N", 0.0, 0.5, 0.4409], ["N", 0.1667, 0.8333, 0.4409], ["N", 0.0, 0.0, 0.4409], ["N", 0.1667, 0.3333, 0.4409], ["N", 0.3333, 0.6667, 0.4409], ["N", 0.3333, 0.1667, 0.4409], ["N", 0.5, 0.5, 0.4409], ["N", 0.6667, 0.8333, 0.4409], ["N", 0.5, 0.0, 0.4409], ["N", 0.6667, 0.3333, 0.4409], ["N", 0.8333, 0.6667, 0.4409], ["N", 0.8333, 0.1667, 0.4409], ["Ga", 0.0, 0.5, 0.3969], ["Ga", 0.1667, 0.8333, 0.3969], ["Ga", 0.0, 0.0, 0.3969], ["Ga", 0.1667, 0.3333, 0.3969], ["Ga", 0.3333, 0.6667, 0.3969], ["Ga", 0.3333, 0.1667, 0.3969], ["Ga", 0.5, 0.5, 0.3969], ["Ga", 0.6667, 0.8333, 0.3969], ["Ga", 0.5, 0.0, 0.3969], ["Ga", 0.6667, 0.3333, 0.3969], ["Ga", 0.8333, 0.6667, 0.3969], ["Ga", 0.8333, 0.1667, 0.3969], ["N", 0.1667, 0.6667, 0.3825], ["N", 0.3333, 1.0, 0.3825], ["N", 0.1667, 0.1667, 0.3825], ["N", 0.3333, 0.5, 0.3825], ["N", 0.5, 0.8333, 0.3825], ["N", 0.5, 0.3333, 0.3825], ["N", 0.6667, 0.6667, 0.3825], ["N", 0.8333, 1.0, 0.3825], ["N", 0.6667, 0.1667, 0.3825], ["N", 0.8333, 0.5, 0.3825], ["N", 0.0, 0.8333, 0.3825], ["N", 1.0, 0.3333, 0.3825], ["H", 0.3333, 1.0, 0.3596], ["H", 0.1667, 0.1667, 0.3596], ["H", 0.3333, 0.5, 0.3596], ["H", 0.5, 0.8333, 0.3596], ["H", 0.6667, 0.6667, 0.3596], ["H", 0.6667, 0.1667, 0.3596], ["H", 0.8333, 0.5, 0.3596], ["H", 0.0, 0.8333, 0.3596], ["H", 1.0, 0.3333, 0.3596], ["Ga", 0.9991, 0.4979, 0.9987], ["Ga", 0.17, 0.8342, 0.0006], ["Ga", 0.9997, 0.9988, 0.0002], ["Ga", 0.1663, 0.3313, 0.9993], ["Ga", 0.3351, 0.6667, 0.0014], ["Ga", 0.3307, 0.1639, 0.0014], ["Ga", 0.501, 0.4997, 0.0015], ["Ga", 0.6658, 0.8324, 0.9992], ["Ga", 0.4996, 0.9992, 0.0003], ["Ga", 0.6662, 0.3339, 0.9992], ["Ga", 0.8352, 0.6666, 0.9991], ["Ga", 0.8351, 0.1676, 0.0008], ["N", 0.1661, 0.6641, 0.0137], ["N", 0.3345, 0.9998, 0.0152], ["N", 0.1639, 0.1646, 0.0147], ["N", 0.3346, 0.499, 0.0148], ["N", 0.5021, 0.833, 0.015], ["N", 0.4999, 0.3333, 0.0149], ["N", 0.669, 0.6676, 0.0136], ["N", 0.8318, 0.9986, 0.0139], ["N", 0.6683, 0.168, 0.0145], ["N", 0.8342, 0.501, 0.0138], ["N", 0.0, 0.832, 0.0143], ["N", 0.0001, 0.3337, 0.0146], ["Ga", 0.1661, 0.6659, 0.058], ["Ga", 0.3337, 0.0, 0.0586], ["Ga", 0.1661, 0.1666, 0.0583], ["Ga", 0.3332, 0.4995, 0.0584], ["Ga", 0.5007, 0.8336, 0.0584], ["Ga", 0.5004, 0.3333, 0.0585], ["Ga", 0.6675, 0.6672, 0.058], ["Ga", 0.833, 0.9998, 0.0581], ["Ga", 0.667, 0.1671, 0.0581], ["Ga", 0.8335, 0.5001, 0.0578], ["Ga", 0.9998, 0.833, 0.0581], ["Ga", 0.0001, 0.3337, 0.0581], ["N", 0.0, 0.5, 0.0727], ["N", 0.1667, 0.8333, 0.0727], ["N", 0.0, 0.0, 0.0727], ["N", 0.1667, 0.3333, 0.0727], ["N", 0.3333, 0.6667, 0.0727], ["N", 0.3333, 0.1667, 0.0727], ["N", 0.5, 0.5, 0.0727], ["N", 0.6667, 0.8333, 0.0727], ["N", 0.5, 0.0, 0.0727], ["N", 0.6667, 0.3333, 0.0727], ["N", 0.8333, 0.6667, 0.0727], ["N", 0.8333, 0.1667, 0.0727], ["Ga", 0.0, 0.5, 0.1167], ["Ga", 0.1667, 0.8333, 0.1167], ["Ga", 0.0, 0.0, 0.1167], ["Ga", 0.1667, 0.3333, 0.1167], ["Ga", 0.3333, 0.6667, 0.1167], ["Ga", 0.3333, 0.1667, 0.1167], ["Ga", 0.5, 0.5, 0.1167], ["Ga", 0.6667, 0.8333, 0.1167], ["Ga", 0.5, 0.0, 0.1167], ["Ga", 0.6667, 0.3333, 0.1167], ["Ga", 0.8333, 0.6667, 0.1167], ["Ga", 0.8333, 0.1667, 0.1167], ["N", 0.1667, 0.6667, 0.1311], ["N", 0.3333, 1.0, 0.1311], ["N", 0.1667, 0.1667, 0.1311], ["N", 0.3333, 0.5, 0.1311], ["N", 0.5, 0.8333, 0.1311], ["N", 0.5, 0.3333, 0.1311], ["N", 0.6667, 0.6667, 0.1311], ["N", 0.8333, 1.0, 0.1311], ["N", 0.6667, 0.1667, 0.1311], ["N", 0.8333, 0.5, 0.1311], ["N", 0.0, 0.8333, 0.1311], ["N", 1.0, 0.3333, 0.1311], ["Ga", 0.1667, 0.6667, 0.175], ["Ga", 0.3333, 1.0, 0.175], ["Ga", 0.1667, 0.1667, 0.175], ["Ga", 0.3333, 0.5, 0.175], ["Ga", 0.5, 0.8333, 0.175], ["Ga", 0.5, 0.3333, 0.175], ["Ga", 0.6667, 0.6667, 0.175], ["Ga", 0.8333, 1.0, 0.175], ["Ga", 0.6667, 0.1667, 0.175], ["Ga", 0.8333, 0.5, 0.175], ["Ga", 0.0, 0.8333, 0.175], ["Ga", 1.0, 0.3333, 0.175], ["N", 0.0, 0.5, 0.1894], ["N", 0.1667, 0.8333, 0.1894], ["N", 0.0, 0.0, 0.1894], ["N", 0.1667, 0.3333, 0.1894], ["N", 0.3333, 0.6667, 0.1894], ["N", 0.3333, 0.1667, 0.1894], ["N", 0.5, 0.5, 0.1894], ["N", 0.6667, 0.8333, 0.1894], ["N", 0.5, 0.0, 0.1894], ["N", 0.6667, 0.3333, 0.1894], ["N", 0.8333, 0.6667, 0.1894], ["N", 0.8333, 0.1667, 0.1894], ["Ga", 0.0, 0.5, 0.2334], ["Ga", 0.1667, 0.8333, 0.2334], ["Ga", 0.0, 0.0, 0.2334], ["Ga", 0.1667, 0.3333, 0.2334], ["Ga", 0.3333, 0.6667, 0.2334], ["Ga", 0.3333, 0.1667, 0.2334], ["Ga", 0.5, 0.5, 0.2334], ["Ga", 0.6667, 0.8333, 0.2334], ["Ga", 0.5, 0.0, 0.2334], ["Ga", 0.6667, 0.3333, 0.2334], ["Ga", 0.8333, 0.6667, 0.2334], ["Ga", 0.8333, 0.1667, 0.2334], ["N", 0.1667, 0.6667, 0.2477], ["N", 0.3333, 1.0, 0.2477], ["N", 0.1667, 0.1667, 0.2477], ["N", 0.3333, 0.5, 0.2477], ["N", 0.5, 0.8333, 0.2477], ["N", 0.5, 0.3333, 0.2477], ["N", 0.6667, 0.6667, 0.2477], ["N", 0.8333, 1.0, 0.2477], ["N", 0.6667, 0.1667, 0.2477], ["N", 0.8333, 0.5, 0.2477], ["N", 0.0, 0.8333, 0.2477], ["N", 1.0, 0.3333, 0.2477], ["H", 0.3333, 1.0, 0.2707], ["H", 0.1667, 0.1667, 0.2707], ["H", 0.3333, 0.5, 0.2707], ["H", 0.5, 0.8333, 0.2707], ["H", 0.6667, 0.6667, 0.2707], ["H", 0.6667, 0.1667, 0.2707], ["H", 0.8333, 0.5, 0.2707], ["H", 0.0, 0.8333, 0.2707], ["H", 1.0, 0.3333, 0.2707], ["N", 0.1628, 0.3472, 0.958], ["Zr", 0.079, 0.3555, 0.8155], ["Zr", 0.1094, 0.1569, 0.871], ["O", 0.5077, 0.5043, 0.9579], ["Zr", 0.3815, 0.5954, 0.7546], ["O", 0.8495, 0.844, 0.7188], ["Zr", 0.4755, 0.3149, 0.9359], ["N", 0.7228, 0.0829, 0.7896], ["O", 0.9961, 0.9897, 0.6687], ["O", 0.7713, 0.8152, 0.8445], ["N", 0.0529, 0.9932, 0.84], ["O", 0.7955, 0.0793, 0.7329], ["O", 0.3335, 0.8258, 0.9023], ["Sc", 0.3168, 0.8826, 0.7557], ["Zr", 0.3095, 0.7392, 0.8163], ["O", 0.2248, 0.5352, 0.7887], ["N", 0.3348, 0.1536, 0.6752], ["N", 0.1396, 0.9926, 0.8968], ["Sc", 0.8402, 0.5055, 0.9294], ["N", 0.7496, 0.8298, 0.7836], ["O", 0.652, 0.2894, 0.7877], ["Zr", 0.8072, 0.2542, 0.7609], ["N", 0.944, 0.1748, 0.8436], ["Sc", 0.5554, 0.3307, 0.8686], ["N", 0.6263, 0.4885, 0.8397], ["N", 0.252, 0.6745, 0.7314], ["O", 0.1864, 0.3632, 0.6707], ["O", 0.8061, 0.6325, 0.673], ["O", 0.2281, 0.3366, 0.846], ["Zr", 0.4808, 0.8341, 0.9317], ["O", 0.1294, 0.1497, 0.7157], ["O", 0.1624, 0.7444, 0.7879], ["Zr", 0.3252, 0.0012, 0.887], ["O", 0.4878, 0.5131, 0.7783], ["O", 0.8367, 0.1646, 0.9578], ["O", 0.957, 0.6386, 0.7369], ["O", 0.4526, 0.7801, 0.7811], ["Zr", 0.5849, 0.113, 0.8157], ["O", 0.2745, 0.431, 0.7269], ["Sc", 0.8387, 0.0011, 0.9326], ["O", 0.2301, 0.8416, 0.8514], ["N", 0.9923, 0.5051, 0.674], ["Sc", 0.6216, 0.8321, 0.8686], ["O", 0.5036, 0.1786, 0.907], ["O", 0.8292, 0.3189, 0.9066], ["O", 0.0202, 0.9381, 0.7793], ["O", 0.1875, 0.5666, 0.8457], ["O", 0.4942, 0.5009, 0.6742], ["O", 0.1655, 0.8401, 0.6705], ["Zr", 0.1511, 0.5039, 0.6974], ["O", 0.8577, 0.1676, 0.6697], ["Zr", 0.4664, 0.8288, 0.6962], ["Zr", 0.6281, 0.6348, 0.8115], ["Zr", 0.1509, 0.9803, 0.6932], ["N", 0.3938, 0.1367, 0.8501], ["Zr", 0.7917, 0.1662, 0.8731], ["O", 0.6675, 0.8243, 0.9561], ["O", 0.7075, 0.2816, 0.8498], ["N", 0.5118, 0.9933, 0.9586], ["O", 0.4433, 0.2832, 0.7272], ["O", 0.9769, 0.4793, 0.9569], ["O", 0.9707, 0.1637, 0.903], ["O", 0.168, 0.8416, 0.9598], ["Zr", 0.8389, 0.4941, 0.7009], ["O", 0.306, 0.1676, 0.7879], ["O", 0.4889, 0.9858, 0.7286], ["N", 0.1896, 0.4994, 0.9035], ["Zr", 0.6642, 0.6802, 0.6968], ["Zr", 0.5229, 0.1732, 0.7007], ["O", 0.2093, 0.9696, 0.7363], ["Zr", 0.7957, 0.4753, 0.82], ["Sc", 0.3311, 0.501, 0.9377], ["Zr", 0.1568, 0.1196, 0.7597], ["O", 0.9403, 0.6474, 0.8418], ["O", 0.4663, 0.6848, 0.8402], ["Zr", 0.2527, 0.0151, 0.8193], ["O", 0.5032, 0.011, 0.6715], ["N", 0.9896, 0.6859, 0.9027], ["Zr", 0.3254, 0.3266, 0.6963], ["O", 0.3608, 0.6724, 0.9601], ["N", 0.5454, 0.7392, 0.7268], ["Zr", 0.6584, 0.1623, 0.9372], ["N", 0.6647, 0.8548, 0.6744], ["O", 0.9862, 0.4055, 0.731], ["N", 0.3945, 0.9635, 0.8003], ["N", 0.6719, 0.0016, 0.9061], ["Zr", 0.6647, 0.6619, 0.9269], ["O", 0.659, 0.4889, 0.908], ["O", 0.6631, 0.3265, 0.6732], ["Zr", 0.8571, 0.0256, 0.6944], ["Zr", 0.0717, 0.5698, 0.7619], ["Zr", 0.0244, 0.3511, 0.9307], ["Zr", 0.8661, 0.7492, 0.7574], ["Zr", 0.9481, 0.8006, 0.8664], ["O", 0.7009, 0.3109, 0.7295], ["Zr", 0.9023, 0.0006, 0.8116], ["O", 0.9769, 0.9767, 0.9588], ["O", 0.3675, 0.3688, 0.9004], ["O", 0.6284, 0.0034, 0.8482], ["Zr", 0.3359, 0.517, 0.8713], ["O", 0.333, 0.178, 0.9607], ["O", 0.0501, 0.1969, 0.7863], ["Sc", 0.5901, 0.4079, 0.7601], ["O", 0.8365, 0.6673, 0.956], ["O", 0.3241, 0.666, 0.671], ["N", 0.7632, 0.5841, 0.7871], ["N", 0.9387, 0.4066, 0.7942], ["Sc", 0.1487, 0.663, 0.8831], ["N", 0.5083, 0.6728, 0.9028], ["O", 0.6924, 0.563, 0.7288], ["Zr", 0.6506, 0.9122, 0.7609], ["N", 0.6589, 0.3341, 0.9567], ["O", 0.8299, 0.8303, 0.9054], ["Zr", 0.0361, 0.8522, 0.9342]]}, "definitions": "The barrier for holes is the channel's valence edge less the insulator's, and that for electrons is the insulator's conduction edge less the channel's. By our own rule, the glass's valence edge passes over one filled level for every 20 anions, which in oxides usually puts it 0.2 to 0.7 eV under the highest, and with nitrogen can put it further. Its conduction edge passes over up to as many empty levels that are spread over fewer than ten atoms.", "run_times": ["r²SCAN and HSE06 on the channel's crystal (4 atoms): 11 s on 16 vCPUs (Intel Xeon).", "melt, quench and vibrations of the glass with PET-MAD, 6 runs (106 atoms): 1,430 to 2,281 s each on 4 vCPUs (AMD EPYC, Intel Xeon).", "r²SCAN relaxation of the glass in the DFT code, 6 runs (106 atoms): 239 to 864 s each on 16 vCPUs (Intel Xeon).", "levels of the glass in the DFT code, once with HSE06 and twice with dielectric-dependent PBE0, 6 runs (106 atoms): 340 to 555 s each on 16 vCPUs (Intel Xeon).", "melt and quench of the insulator on the channel with PET-MAD, 10 runs (282 atoms): 1,358 to 2,262 s each on 16 vCPUs (AMD EPYC).", "r²SCAN relaxation of the stack in the DFT code, 10 runs (372 atoms): 387 to 664 s each on 16 vCPUs (Intel Xeon)."]}